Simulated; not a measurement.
{"film": "TiSi2", "face": "C49-TiSi₂(021)", "precursor": "Ti(CH3CH(CH3)O)4", "co_reactants": ["SiH2I2"], "about": "A calculated cycle of thermal atomic layer deposition (ALD), in growth on one face of the film itself, so it says nothing of nucleation on another material. Its values are calculated, and use a measurement only where they say so. The precursor and the process may never have been tried, and volatility wasn't calculated. * marks an adsorbed species, (g) a gas and (s) a solid. Formulas show which atoms are joined, and no multiple bonds.", "caveat": "In rev-vdW-DF2's tests of this slab with Cl, CO and an adatom, a finer k-mesh than the energies' moved an energy of adsorption by up to 0.010 eV (0.7%), a wider cell (where the site was the same) by 0.01 eV (0.8%), and more held layers by 0.04 eV (3.3%), where the percentages are of those energies' mean size. By rev-vdW-DF2's static energies this ending would take up more Si even at the film's Si-poor limit, so a lone fragment here binds to a face that would probably be partly covered. The solid TiSi2 of a cycle's reactions is the usual form, against which this one's static energy is -0.015 eV an atom in rev-vdW-DF2. The film is taken to be this form of the crystal, though it may grow in another, or be amorphous.", "series": ["Thermal ALD on C49-TiSi₂(021) with SiH2I2, in which the metal's precursor changes", "Thermal ALD on C49-TiSi₂(021) from Ti(CH3CH(CH3)O)4, in which the co-reactant changes", "Thermal ALD from Ti(CH3CH(CH3)O)4 and SiH2I2, in which the film or its face changes"], "conditions": "Ti(CH3CH(CH3)O)4 at 10 Pa for 2 s, then SiH2I2 at 100 Pa for 10 s, each followed by 5 s in vacuum.", "method": {"slab": "The slab was cut from the crystal at rev-vdW-DF2's lattice (a = 3.537, b = 13.585, c = 3.572 Å), and is 8.6 Å thick, with its lowest 56% of atoms held and Si outermost. In rev-vdW-DF2 it had the lowest surface energy, by only 0.1%, of 34 endings of 9 low-index faces that aren't polar, each in its smallest cell, at chemical potentials midway between those of the film's equilibria with its two neighbouring solids.", "dft": "Plane-wave PAW DFT in our DFT code. Each adsorbed fragment and each step was calculated alone on a slab about 11 to 14 Å wide. Learned potentials proposed poses and paths, and rev-vdW-DF2 gave the structures and the adsorbates' harmonic vibrations. r²SCAN+rVV10, optB88-vdW and RPBE are single points on those. optB88-vdW is close kin to rev-vdW-DF2, so their agreement shows little. RPBE has no dispersion, and can leave a molecule unbound on those structures, which acts as a false barrier to its landing, so its kinetics means little for bulky precursors.", "network": "The steps were listed by rule: the loss of each ligand, the scissions of small fragments, chosen transfers of H and of ligands, and the ways to volatile products. A step outside that list may be faster. A metal complex or silane that any of our cycles doses is taken only in the pose in which it lands, even where a step makes it on the face. Some have a form that is lower by 0.2 to about 2 eV, so such a step can be far too slow. A larger ligand breaks down only by the one or two routes that a rough search with the learned potential PET-MAD found easiest, and takes H in one order. That choice matters: for one Ru precursor, adding other cycles' carbon fragments cut the growth 7 to 600 times, and the precursor's own deposition thousands of times.", "rates": "Harmonic transition-state theory, on the adsorbates' own modes less a saddle's lowest, with those under 50 cm⁻¹ raised to that, and ideal gases with their full entropy. There's no tunnelling, and equivalent paths count once. Diffusion and a molecule's landing in its adsorbed state are assumed to have no barrier. An atom joins or leaves a solid, with no barrier, as a bare adatom. On a flat face a lone one usually lies well above the solid, so the last ligand may leave more easily at a real step or island. A metal atom can also do so with one of the face's O, as at a kink, and in a further run with one halogen. Either can give etching, which may or may not be real. Where DFT's layers of a compound film's own elements, or of Al or Zn, gather into islands, atoms also pass straight between those and the solids, which can speed etching as well as growth, though a step's values are a lone adatom's. Other atoms first have to leave theirs.", "simulation": "Our own mean-field rate equations, with 15 sites a nm² and nothing fitted to measurements, ran from the clean face for up to 100 cycles. Residues can go on building up for thousands, so even a growth that isn't marked as still changing may later fall, or stop. By-products never return, one with a metal, Si or B but no C or H leaves no faster than its vapour pressure in that functional allows (where it isn't also a reactant, and the calculated solids and 100 Pa of O2 can make it up; RPBE's is often many powers of ten above the others', and can give false etching), and the face keeps its structure. In a cycle, residues stay on top and block the face, and a solid that their chemical potentials favour is only noted. The precursor was also run by itself, on the steps that all its cycles on this face share, and once more with its metal's carbides, nitrides, oxides and phosphides free to grow and one atomic layer of the film within reach. Any carbon of its own can also become graphite, with no barrier, in a third such run, and in no other. In those three its own O, and its N except on a nitride, are crowded as its other fragments are. No other solid has a surface of its own, so the model can miss the growth of an oxide that ends a real window. The cycles ended sooner only where they repeated exactly, or were very slow to integrate. Any others are marked as still changing if their deposit varied by over 5% plus 0.005 atoms a nm² in the last 30, unless they swing. A swing's mean can depend on the time steps. The metal and each calculated compound of the film's two elements can grow, with no barrier to nucleation or to mixing, though a bare metal atom reaches a compound only through its pure solid, and one atomic layer of the earlier film can react in each cycle, or in the whole of a reactant's run by itself. Many windows rest on that depth. Si or B that nothing takes up stays adsorbed, so its dose limits itself by assumption. Bare foreign adatoms that are under 1e-20 a site name no solid, unless the face also holds islands of them, or bare carbon chains. A gas whose solids weren't calculated is assumed to have another halide's vapour pressure: TiI3 takes TiBr3's and TiI4 takes TiBr4's. In rev-vdW-DF2 at 300 °C, 37 pairs of one metal's like chlorides, bromides and iodides, of which at least one was under 100 Pa, differed by a mean 0.8 powers of ten (6% of the free energy of vaporisation), and Mo's and Rh's fluorides by up to 4.", "crowding": "A fragment's binding weakens as in DFT's layers of it, or of one with the same two or more atoms other than H, and steeply beyond the densest, which a small cell can make too sharp for a large ligand. Any other, and NH3, is raised by the layer's spreading pressure times its van der Waals footprint, and if it's volatile by at most its binding. Any attraction in DFT's layers is left out, unless single atoms gather into islands. A gas with a calculated vapour pressure counts as volatile above 1e-4 Pa, a sharp switch that can itself start or stop the growth. Only this cycle's own layers lend their curves, so another cycle on this face may crowd the same fragment differently. A molecule that may lie on top of the layer takes almost no room, so one that evaporates slowly can pile up past a layer. A metal complex's saddle is raised as its reactants are, and any other by the mean of its two sides. There are no hydrogen bonds between unlike species, so NH3 and H2O are hindered too much. In 5678 of our rev-vdW-DF2 calculations of a fragment or a saddle in a layer of another, made after this rule was chosen, the mean rise was 0.52 eV, and 0.80 eV by this rule, whose mean error was 0.50 eV (77% of the rises' mean size). 40% of those layers were of O, CO, Cl or F, and 75% on pure metals. A full layer can jam, since a step's products need their whole size in it, which can give a false lack of growth. Growth can be very sensitive to those sizes: making one residue 7% smaller cut one cycle's a hundredfold, and giving fragments that differ only in H their own sizes, in place of one, moved some onsets by over 200 K, in several functionals alike. The model also assumes that H crowds only H, that bare metal atoms crowd only each other, that a co-reactant's own O, N, halogen, Si, B, Al or Zn species crowd only each other (but for O beside a halide or oxide precursor), and that all the rest crowd each other. In DFT's layers those groups do crowd each other. The assumption stands in for a real layer's defects and for reactions on top of it, so the groups' amounts can add up to more than a real face holds. One further run has a single group. Where a layer was calculated in two cells, and its lone fragment binds more strongly in the wider one than in the narrower, that gain is left out, as is any smaller repulsion."}, "checks_against_measurements": ["This model missed our pass mark against published processes (70% of each outcome right, and temperatures within 50 K, better than guessing their median and 75% in order). So did an earlier version, whose cases guided its changes. It ran at its own doses, on flat faces, and is fitted to no case, but wasn't built blind to any. Growth counted, self-limited or not, at any temperature that the paper tried, unless one foreign solid stayed favoured. The figures are rev-vdW-DF2's. Its new cases are too few for a pass. Of 6 processes that grew the metal, it grew it in 3, but all of those are just old cases with one more dose. In 6 that grew an oxide or a nitride, it grew no metal, but nothing else either. For 7 precursors, its temperatures of decomposition were a mean 219 K from the published ones (42% of the absolute temperature; +162 K with its sign), or 120 K (23%; +40 K) if their carbon can become graphite, against 85 K for guessing their median. Many of the published ones are only upper bounds, and one is disputed. On the old cases, which are no test of the changes, it grew the metal in 19 of the 24 that did (RPBE in 4, and rev-vdW-DF2 in 2 if every adsorbate crowds every other), and wrongly in 3 of the 11 that didn't. It was off by 78 K (16%; +58 K) in 18 lowest reported temperatures of growth, against 47 K for guessing, and by 267 K (50%; +255 K) in 8 of decomposition, or 126 K (24%; +37 K) with graphite, against 86 K. Temperatures outside 50 to 650 °C count as those ends, and without graphite 9 of the 15 precursors didn't decompose below 650 °C. Most of the processes that grew the metal burn the ligands of Ru, Rh or Ir, and none confirms the model's growth from a chloride, or of a silicide or an aluminide.", "The model also missed our pass mark on published processes for Co, Cu, Ni, Pt, W and four nitrides, with no silicide or aluminide among them. They were listed beforehand, but the model was then changed after runs on closely related cycles, and a few weren't calculated. In rev-vdW-DF2 it grew the metal in 13 of 15 that did (7 if every adsorbate crowds every other, and 4 in RPBE), though two of those were only a Cu precursor's own decomposition. The count stayed at 13 until more of nitrogen's steps were added, which made it 14, but that came after these results had been seen, so the gain is no test. It grew the metal in just 2 of 12 more that had been set aside as poorer tests. It grew a conducting nitride in 2 of 10 that did, and only from 450 °C. Of 28 that gave an oxide, another nitride or nothing, it wrongly grew the conductor in 11 (4 with that crowding), and nothing in 14. With O₂ or O₃ as the only co-reactant, all 12 processes of Co, Cu, Ni and W really gave oxides, but it gave the metal in 7. It was off by a mean 122 K (23% of the absolute temperature; +89 K with its sign) in 11 lowest reported temperatures of growth, most of all on the nitrides, against 79 K for guessing their median. In 11 temperatures of decomposition, many only bounds and none on Cu or Ni, it was off by 264 K (51%; +264 K), or 135 K (26%; +84 K) with graphite, against 66 K. Those figures count as 650 °C the 2 that didn't grow below that, and the 7 that didn't decompose (1 with graphite).", "Against the tabulated enthalpies of 26 whole reactions of 12 precursors (halides, carbonyls and RuO₄), for each molecule of precursor, the mean absolute error was 1.57 eV (47% of the mean size) in rev-vdW-DF2, 1.59 (47%) in r²SCAN+rVV10, 1.94 (57%) in optB88-vdW and 1.76 (52%) in RPBE. Every one was too far uphill in every method, so the methods' spread doesn't show this error. VASP repeated three of them in all but RPBE, and was a further 0.05 to 0.36 eV uphill (2% to 13% of the error). In rev-vdW-DF2, 93 differences between them of over 0.3 eV (5.1 on average) were 15% off, and 95% had the right sign. So rev-vdW-DF2 missed our pass mark (0.5 eV and 15%). For 3 that burn two precursors' ligands, the mean absolute error was 5.53 eV (8.9% of the mean size) in rev-vdW-DF2, 4.46 (7.1%) in r²SCAN+rVV10, 5.67 (9.1%) in optB88-vdW and 4.88 (7.8%) in RPBE. So rev-vdW-DF2 missed our pass mark (the same).", "Against 15 barriers of small molecules on Ru, Rh, Ir and NiAl, derived from measurements (three are those of functionals that match molecular beams, one of them RPBE), the mean absolute error was 0.41 eV (46% of the mean size) in rev-vdW-DF2, 0.50 (55%) in r²SCAN+rVV10, 0.35 (39%) in optB88-vdW and 0.16 (18%) in RPBE. On average rev-vdW-DF2 put the 7 from the gas 0.56 eV (77%) too low, the 5 splittings on the surface 0.29 eV (31%) too low and the 3 recombinations 0.28 eV (22%) too high. In rev-vdW-DF2, 29 differences between them of over 0.2 eV (0.87 on average) were 58% off, and 86% had the right sign. So rev-vdW-DF2 missed our pass mark (0.2 eV and 25%, with differences under 50% off and 85% right in sign). RPBE met it. Trends between faces are barely tested. No measured case had a halogen, a precursor or a large ligand, or was on Mo or a silicide.", "Against 9 binding energies of H, O and small molecules on Ru, Rh and Ir, derived from measurements, the mean absolute error was 0.33 eV (29% of the mean size) in rev-vdW-DF2, 0.49 (43%) in r²SCAN+rVV10, 0.33 (29%) in optB88-vdW and 0.29 (25%) in RPBE. In rev-vdW-DF2, all of them were too strong. RPBE's error is mostly that of NH₃ and two alkanes, which it binds too weakly or not at all. In rev-vdW-DF2, 7 differences between them of over 0.2 eV (0.61 on average) were 25% off, and 100% had the right sign. So rev-vdW-DF2 missed our pass mark (0.2 eV and 25%, with differences under 50% off and 85% right in sign). Trends between faces are barely tested. No measured case had a halogen, a precursor or a large ligand, or was on Mo or a compound."], "this_network": {"fragments": 79, "steps": {"with a saddle": 110, "with no saddle on their lowest proposed path": 2, "with an estimated top": 4, "dropped, since a fragment of theirs falls apart by itself": 2}, "layers": 16}, "how_steps_are_given": "Each functional's list is the reaction energy and the barrier (electronic, in eV), and log10 of the rate constant per second at 200, 300 and 400 °C. All are for the bare face, and count from reactants that lie apart, so crowding changes them. A rate is the constant times each reactant's coverage, and a landing's is for one site at its dose's pressure. The bonds and the prefactor are rev-vdW-DF2's, and the prefactor goes with the electronic barrier at 300 °C. The lists of fastest steps rank only scissions, chosen transfers and desorption, and not additions or most other reverse steps, which may be faster.", "cycle": {"simulation": "rev-vdW-DF2's at 400 °C", "outcome": "no growth of TiSi2, with solid SiC favoured; the precursor by itself deposits more if its residues can form TiC", "route": "A closed route for one unit of film, which doesn't run at any useful rate. It's pieced together from the commonest steps in any of that simulation's cycles, with a preference for taking up a co-reactant and for ordinary by-products.", "net": {"reaction": "Ti(CH3CH(CH3)O)4(g) + 2 SiH2I2(g) → TiSi2(s) + 4 CH3C(CH3)O(g) + 2 H2(g) + 4 HI(g)", "electronic energy, and free energy at 200, 300 and 400 °C with each gas at 1 bar, in eV": {"rev-vdW-DF2": [7.82, 2.13, 1.13, 0.13], "r²SCAN+rVV10": [8.62, 2.94, 1.94, 0.93], "optB88-vdW": [8.49, 2.8, 1.8, 0.79], "RPBE": [6.84, 1.16, 0.15, -0.85]}, "agreement": "The functionals agree on the sign at 300 °C, where they differ by up to 1.79 eV, or 143% of its mean size.", "by_other_methods": {"about": "Enthalpy at 298 K, partly from measurement. The gases and the solid's free atoms are in each method, in Gaussians, with rev-vdW-DF2's vibrations. The atoms condense by their elements' measured enthalpies of sublimation (CRC Handbook, 2000), and a compound forms from its elements in rev-vdW-DF2. It has no spin–orbit coupling, whose lowering of a heavy atom would put deposition further downhill. No rate or simulation uses it. Against the tabulated enthalpies of 12 reductions of gaseous halides and oxides by H₂, the mean absolute error was 0.46 eV (20% of the mean size) in ωB97M-V, 0.55 (23%) in ωB97M(2) and 0.35 (15%) in CCSD(T). So ωB97M-V missed our pass mark (0.5 eV and 15%). On the 26 reactions by which the slabs' methods were checked, the mean absolute error was 0.72 eV (21% of the mean size) in ωB97M-V, 0.85 (25%) in ωB97M(2) and 0.32 (9.4%) in CCSD(T). On the 3 that burn ligands, the mean absolute error was 1.68 eV (2.7% of the mean size) in ωB97M-V, 1.68 (2.7%) in ωB97M(2) and 0.32 (2.1%) in CCSD(T) (on the 1 that gave a value). No scored case had Rh or Ir.", "enthalpy_at_25_°C_eV": {"ωB97M-V": 6.56, "ωB97M(2)": 6.99}}}, "doses": [{"dose": "Ti(CH3CH(CH3)O)4", "sum": "Ti(CH3CH(CH3)O)4(g) + 2 Si* → TiSi2(s) + 4 CH3C(CH3)O(g) + 2 H2(g)", "steps": [{"step": "Ti(CH3CH(CH3)O)4(g) → Ti(CH3CH(CH3)O)4*", "rev-vdW-DF2": [-1.84, 0.0, 3.7, 3.6, 3.6], "r²SCAN+rVV10": [-2.12, 0.0, 3.7, 3.6, 3.6], "optB88-vdW": [-2.02, 0.0, 3.7, 3.6, 3.6], "RPBE": [0.65, 0.65, -12.5, -11.0, -10.0]}, {"step": "Ti(CH3CH(CH3)O)4* → Ti(CH3CH(CH3)O)3* + CH3CH(CH3)O*", "rev-vdW-DF2": [-0.75, 0.31, 9.8, 10.4, 10.8], "r²SCAN+rVV10": [-0.82, 0.37, 9.2, 9.9, 10.4], "optB88-vdW": [-0.66, 0.31, 9.8, 10.3, 10.7], "RPBE": [-0.7, 0.23, 10.7, 11.1, 11.4], "bonds_at_the_saddle": "Ti–O 2.93 Å", "log10_prefactor": 13.1}, {"step": "Ti(CH3CH(CH3)O)3* → Ti(CH3CH(CH3)O)2* + CH3CH(CH3)O*", "rev-vdW-DF2": [-0.58, 0.46, 7.7, 8.5, 9.2], "r²SCAN+rVV10": [-0.56, 0.49, 7.3, 8.2, 8.9], "optB88-vdW": [-0.6, 0.43, 7.9, 8.8, 9.3], "RPBE": [-0.32, 0.29, 9.5, 10.0, 10.4], "bonds_at_the_saddle": "Ti–O 2.94 Å", "log10_prefactor": 12.5}, {"step": "Ti(CH3CH(CH3)O)2* → Ti(CH3CH(CH3)O)* + CH3CH(CH3)O*", "rev-vdW-DF2": [-0.22, 0.53, 7.8, 8.8, 9.5], "r²SCAN+rVV10": [-0.31, 0.4, 9.1, 9.9, 10.4], "optB88-vdW": [-0.13, 0.59, 7.1, 8.2, 9.0], "RPBE": [-0.48, 0.0, 13.0, 13.1, 13.1], "bonds_at_the_saddle": "Ti–O 2.75 Å", "log10_prefactor": 13.4}, {"step": "Ti(CH3CH(CH3)O)* → Ti(CH3C(CH3)O)* + H*", "rev-vdW-DF2": [0.27, 0.94, 4.4, 5.9, 6.9], "r²SCAN+rVV10": [0.22, 0.97, 4.1, 5.6, 6.7], "optB88-vdW": [0.31, 0.99, 3.8, 5.4, 6.5], "RPBE": [0.6, 1.23, 1.3, 3.3, 4.7], "bonds_at_the_saddle": "C–H 2.03 Å", "log10_prefactor": 14.1}, {"step": "Ti(CH3C(CH3)O)* → Ti* + CH3C(CH3)O*", "rev-vdW-DF2": [0.7, 1.3, -1.5, 0.9, 2.6], "r²SCAN+rVV10": [0.75, 1.32, -1.8, 0.7, 2.4], "optB88-vdW": [0.69, 1.31, -1.6, 0.8, 2.5], "RPBE": [0.95, 1.3, -1.5, 0.9, 2.6], "bonds_at_the_saddle": "Ti–O 3.27 Å", "log10_prefactor": 12.3}, {"step": "CH3CH(CH3)O* → CH3C(CH3)O* + H*", "times": "3", "rev-vdW-DF2": [0.51, 1.58, -2.1, 0.6, 2.5], "r²SCAN+rVV10": [0.58, 1.72, -3.6, -0.6, 1.5], "optB88-vdW": [0.53, 1.61, -2.4, 0.3, 2.3], "RPBE": [0.68, 1.56, -1.9, 0.7, 2.6], "bonds_at_the_saddle": "C–H 1.60 Å", "log10_prefactor": 14.5}, {"step": "CH3C(CH3)O* → CH3C(CH3)O(g)", "times": "4", "rev-vdW-DF2": [1.5, 1.5, 3.4, 6.1, 7.9], "r²SCAN+rVV10": [1.57, 1.57, 2.7, 5.5, 7.4], "optB88-vdW": [1.57, 1.57, 2.7, 5.5, 7.4], "RPBE": [0.41, 0.41, 13.0, 13.1, 13.1], "log10_prefactor": 19.3}, {"step": "2 H* → H2*", "times": "2", "note": "Its top is the highest of several saddles.", "rev-vdW-DF2": [0.77, 0.95, 3.6, 5.5, 6.8], "r²SCAN+rVV10": [0.99, 1.16, 1.5, 3.7, 5.3], "optB88-vdW": [0.72, 0.92, 4.0, 5.9, 7.1], "RPBE": [0.57, 0.84, 4.9, 6.5, 7.7], "bonds_at_the_saddle": "H–H 0.77 Å", "log10_prefactor": 13.9}, {"step": "H2* → H2(g)", "times": "2", "rev-vdW-DF2": [0.05, 0.05, 11.1, 11.0, 11.0], "r²SCAN+rVV10": [0.04, 0.04, 11.2, 11.1, 11.0], "optB88-vdW": [0.06, 0.06, 11.0, 10.9, 10.9], "RPBE": [-0.01, 0.0, 11.7, 11.5, 11.4], "log10_prefactor": 11.5}, {"step": "Ti* → Ti(s)", "reaction_energy_eV": {"rev-vdW-DF2": 0.47, "r²SCAN+rVV10": 0.6, "optB88-vdW": 0.43, "RPBE": 0.49}}, {"step": "1/2 Ti(s) + Si* → 1/2 TiSi2(s)", "times": "2", "reaction_energy_eV": {"rev-vdW-DF2": -0.81, "r²SCAN+rVV10": -0.82, "optB88-vdW": -0.71, "RPBE": -0.78}}]}, {"dose": "SiH2I2", "sum": "2 SiH2I2(g) → 4 HI(g) + 2 Si*", "steps": [{"step": "SiH2I2(g) → SiH2I2*", "times": "2", "rev-vdW-DF2": [-0.49, 0.0, 4.7, 4.6, 4.4], "r²SCAN+rVV10": [-0.49, 0.0, 4.7, 4.6, 4.4], "optB88-vdW": [-0.59, 0.0, 4.7, 4.6, 4.6], "RPBE": [0.23, 0.23, -2.1, -1.5, -1.0]}, {"step": "SiH2I2* → SiHI2* + H*", "times": "2", "note": "In DFT further bonds parted beyond its top.", "rev-vdW-DF2": [-1.32, 0.16, 10.9, 11.2, 11.3], "r²SCAN+rVV10": [-1.37, 0.19, 10.5, 10.8, 11.0], "optB88-vdW": [-1.08, 0.25, 9.9, 10.3, 10.6], "RPBE": [-0.43, 0.4, 8.4, 9.0, 9.5], "bonds_at_the_saddle": "Si–H 1.57 Å", "log10_prefactor": 12.5}, {"step": "SiHI2* → SiHI* + I*", "times": "2", "rev-vdW-DF2": [-0.5, 0.09, 11.4, 11.6, 11.7], "r²SCAN+rVV10": [-0.71, 0.06, 11.8, 11.9, 11.9], "optB88-vdW": [-0.54, 0.02, 12.2, 12.2, 12.3], "RPBE": [-0.98, 0.02, 12.2, 12.2, 12.2], "bonds_at_the_saddle": "Si–I 3.54 Å", "log10_prefactor": 12.4}, {"step": "SiHI* → SiI* + H*", "times": "2", "rev-vdW-DF2": [-0.48, 0.24, 11.2, 11.5, 11.8], "r²SCAN+rVV10": [-0.5, 0.36, 9.9, 10.5, 10.9], "optB88-vdW": [-0.37, 0.36, 9.9, 10.5, 10.9], "RPBE": [-0.46, 0.29, 10.7, 11.2, 11.5], "bonds_at_the_saddle": "Si–H 2.15 Å", "log10_prefactor": 13.7}, {"step": "SiI* → Si* + I*", "times": "2", "rev-vdW-DF2": [-0.3, 0.41, 8.1, 8.8, 9.4], "r²SCAN+rVV10": [-0.35, 0.48, 7.4, 8.2, 8.9], "optB88-vdW": [-0.33, 0.43, 7.8, 8.6, 9.2], "RPBE": [-0.04, 0.48, 7.3, 8.2, 8.8], "bonds_at_the_saddle": "Si–I 3.19 Å", "log10_prefactor": 12.4}, {"step": "H* + I* → HI*", "times": "4", "rev-vdW-DF2": [1.84, 1.86, -5.7, -2.2, 0.2], "r²SCAN+rVV10": [2.05, 2.08, -8.0, -4.1, -1.4], "optB88-vdW": [1.78, 1.8, -5.0, -1.7, 0.7], "RPBE": [1.52, 1.54, -2.2, 0.7, 2.7], "bonds_at_the_saddle": "I–H 1.65 Å", "log10_prefactor": 14.2}, {"step": "HI* → HI(g)", "times": "4", "rev-vdW-DF2": [0.26, 0.26, 11.8, 12.1, 12.3], "r²SCAN+rVV10": [0.26, 0.26, 11.9, 12.2, 12.4], "optB88-vdW": [0.3, 0.3, 11.3, 11.7, 12.0], "RPBE": [-0.07, 0.0, 13.0, 13.1, 13.1], "log10_prefactor": 14.4}]}]}, "competing_reactions": {"fastest_steps_of_each_reactant_and_ligand": {"Ti(CH3CH(CH3)O)4*": [{"step": "Ti(CH3CH(CH3)O)4* → Ti(CH3CH(CH3)O)3* + CH3CH(CH3)O*", "values": "as above"}, {"step": "Ti(CH3CH(CH3)O)4* → Ti(CH3CH(CH3)O)4(g)", "rev-vdW-DF2": [1.84, 1.84, 2.6, 5.9, 8.1], "r²SCAN+rVV10": [2.12, 2.12, -0.4, 3.4, 6.0], "optB88-vdW": [2.02, 2.02, 0.7, 4.3, 6.7], "RPBE": [-0.65, 0.0, 13.0, 13.1, 13.1], "log10_prefactor": 22.1}, {"step": "Ti(CH3CH(CH3)O)4* → Ti(CH3CH(CH3)O)3(CH3C(CH3)O)* + H*", "rev-vdW-DF2": [-0.39, 1.23, 1.4, 3.4, 4.8], "r²SCAN+rVV10": [-0.42, 1.24, 1.3, 3.3, 4.8], "optB88-vdW": [-0.36, 1.29, 0.8, 2.9, 4.4], "RPBE": [-0.28, 1.53, -1.8, 0.8, 2.6], "bonds_at_the_saddle": "C–H 1.78 Å", "log10_prefactor": 14.2}], "SiH2I2*": [{"step": "SiH2I2* → SiH2I2(g)", "rev-vdW-DF2": [0.49, 0.49, 12.2, 12.9, 13.1], "r²SCAN+rVV10": [0.49, 0.49, 12.2, 12.9, 13.1], "optB88-vdW": [0.59, 0.59, 11.1, 12.0, 12.6], "RPBE": [-0.23, 0.0, 13.0, 13.1, 13.1], "log10_prefactor": 17.2}, {"step": "SiH2I2* → SiH2I* + I*", "note": "In DFT further bonds parted beyond its top.", "rev-vdW-DF2": [-1.62, 0.03, 12.1, 12.1, 12.1], "r²SCAN+rVV10": [-1.76, 0.05, 11.9, 11.9, 11.9], "optB88-vdW": [-1.47, 0.11, 11.2, 11.4, 11.5], "RPBE": [-1.18, 0.28, 9.5, 9.9, 10.3], "bonds_at_the_saddle": "I–Si 2.48 Å", "log10_prefactor": 12.4}, {"step": "SiH2I2* → SiHI2* + H*", "values": "as above"}], "CH3CH(CH3)O*": [{"step": "CH3CH(CH3)O* → CH3C(CH3)O* + H*", "values": "as above"}]}, "the_precursor_alone": {"about": "One dose and purge of the precursor on the clean face at 400 °C, in rev-vdW-DF2's simulation.", "gases_given_off_less_taken_up_per_nm2": {"H2(g)": 5.2, "CH3C(CH3)O(g)": 2.3, "Ti(CH3CH(CH3)O)4(g)": -0.87}, "left_on_each_nm2": {"Si*": 3.8, "C*": 3.4, "O*": 1.1}, "one_of_its_routes": "TiSi2(s) + Ti(CH3CH(CH3)O)4(g) → 2 TiSi(s) + 4 CH3C(CH3)O(g) + 2 H2(g)", "steps": [{"step": "Ti(CH3CH(CH3)O)4(g) → Ti(CH3CH(CH3)O)4*", "values": "as above"}, {"step": "Ti(CH3CH(CH3)O)4* → Ti(CH3CH(CH3)O)3* + CH3CH(CH3)O*", "values": "as above"}, {"step": "Ti(CH3CH(CH3)O)3* → Ti(CH3CH(CH3)O)2* + CH3CH(CH3)O*", "values": "as above"}, {"step": "Ti(CH3CH(CH3)O)2* → Ti(CH3CH(CH3)O)* + CH3CH(CH3)O*", "values": "as above"}, {"step": "Ti(CH3CH(CH3)O)* → Ti(CH3C(CH3)O)* + H*", "values": "as above"}, {"step": "Ti(CH3C(CH3)O)* → Ti* + CH3C(CH3)O*", "values": "as above"}, {"step": "CH3CH(CH3)O* → CH3C(CH3)O* + H*", "times": "3", "values": "as above"}, {"step": "CH3C(CH3)O* → CH3C(CH3)O(g)", "times": "4", "values": "as above"}, {"step": "2 H* → H2*", "times": "2", "values": "as above"}, {"step": "H2* → H2(g)", "times": "2", "values": "as above"}, {"step": "Ti* → Ti(s)", "values": "as above"}, {"step": "TiSi2(s) → TiSi(s) + Si*", "times": "2", "reaction_energy_eV": {"rev-vdW-DF2": 0.1, "r²SCAN+rVV10": 0.0, "optB88-vdW": -0.03, "RPBE": 0.07}}, {"step": "1/2 Ti(s) + Si* → 1/2 TiSi2(s)", "times": "2", "values": "as above"}]}, "by_thermodynamics": {"about": "Each reactant's most favourable overall reaction by itself or with the film, whatever its rate, among the calculated solids and this network's gases, by rev-vdW-DF2's free energy at 300 °C.", "Ti(CH3CH(CH3)O)4": {"reaction": "13/3 TiSi2(s) + Ti(CH3CH(CH3)O)4(g) → 2 SiO2(s) + 20/3 SiC(s) + 16/3 TiC(s) + 14 H2(g)", "electronic energy, and free energy at 200, 300 and 400 °C with each gas at 1 bar, in eV": {"rev-vdW-DF2": [-6.44, -15.76, -17.06, -18.38], "r²SCAN+rVV10": [-7.43, -16.75, -18.05, -19.36], "optB88-vdW": [-8.14, -17.47, -18.76, -20.08], "RPBE": [-1.7, -11.02, -12.32, -13.64]}, "agreement": "The functionals agree on the sign at 300 °C, where they differ by up to 6.44 eV, or 39% of its mean size."}, "SiH2I2": {"reaction": "1/2 TiSi2(s) + SiH2I2(g) → 2 Si(s) + 1/2 TiI4(g) + H2(g)", "electronic energy, and free energy at 200, 300 and 400 °C with each gas at 1 bar, in eV": {"rev-vdW-DF2": [-0.34, -0.53, -0.57, -0.6], "r²SCAN+rVV10": [-0.32, -0.51, -0.55, -0.59], "optB88-vdW": [-0.55, -0.74, -0.78, -0.82], "RPBE": [-0.18, -0.37, -0.41, -0.44]}, "agreement": "The functionals agree on the sign at 300 °C, where they differ by up to 0.37 eV, or 64% of its mean size."}}, "decomposition_in_the_gas": {"method": "Single points in Gaussian bases in our DFT code, on PBE0-D3(BJ) structures, for the single steps that a search with the learned potential OrbMol-v2 found likeliest. Saddles have transition-state theory's rates, and bonds that break without one a ceiling, from rejoining at every collision. The rates are for 10 Pa of the vapour in 100 Pa of N2, and are forward ones alone, so less is lost where the products rejoin. Surfaces, chains and routes of several steps aren't counted, and can be far faster. Against 5 measured rates of silanes' and aluminium alkyls' eliminations at high pressure, the rates were off by a mean factor of 18.1 in ωB97M-V, 19.8 in PBE0-D3(BJ) and 86.0 in r²SCAN-D4. As free-energy barriers, in ωB97M-V, 8 differences between them of over 0.2 eV (0.68 on average) were 29% off, and 100% had the right sign. So ωB97M-V missed our pass mark (tenfold, with differences under 50% off and 85% right in sign). No transition metal's rate was checked, nor the slowing at low pressure. These rates aren't in the simulation.", "Ti(CH3CH(CH3)O)4": {"fastest_at_400_°C": "Ti(CH3CH(CH3)O)4 → TiH(CH3CH(CH3)O)3 + CH3C(CH3)O", "log10 of the calculated channels' forward rate per second at 200, 300 and 400 °C": {"ωB97M-V": [-7.2, -3.5, -0.9], "PBE0-D3(BJ)": [-8.4, -4.5, -1.8], "r²SCAN-D4": [-7.6, -3.8, -1.2], "ωB97M(2)": [-7.8, -4.0, -1.3]}}, "SiH2I2": {"fastest_at_400_°C": "SiH2I2 → SiHI + HI", "log10 of the calculated channels' forward rate per second at 200, 300 and 400 °C": {"ωB97M-V": [-13.2, -8.7, -5.7], "PBE0-D3(BJ)": [-14.2, -9.5, -6.2], "r²SCAN-D4": [-14.1, -9.3, -6.1], "ωB97M(2)": [-13.8, -9.3, -6.1], "CCSD(T)": [-13.5, -9.0, -5.8]}}}}, "simulated_growth": {"about": "Simulated every 25 °C. Growth is the metal's atoms a nm² in the last cycle, and counts from 0.15. It's unlimited, as in chemical vapour deposition, if it's over 30 or if a dose of the precursor by itself still deposits over a quarter as much after 200 to 1,900 s of it, on the shared steps, which lack any traps or routes that this cycle's add. That deposit may then still be changing, by tenfold or more. What one reactant deposits otherwise is named at about that share, and etching is a net loss of the metal. Such rates assume an endless supply of gas. Self-limited growth needn't be saturated, since the cycle may clear the residues that stop a reactant by itself. A window is where growth is self-limited, the metal's share of the deposit is within 9 at.% of the film's, the precursor doesn't go on depositing with its residues, and no foreign solid is named. One is named only if it's favoured at the end of every dose (in unlimited growth, of the precursor's), among the elements and the incomplete set of compounds, nearly all binary, that were calculated. The face also has to hold over one atom a nm² of each of its foreign elements, even if only in whole ligands, so a solid may be favoured within a window too. Of several, the one that gains most for each of its atoms is named, though another may be more stable. All four functionals put every checked deposition from a halide, a carbonyl or RuO4 too far uphill, by about half of its enthalpy's mean size, so a lack of growth, or etching, may be false even where they agree.", "doubt": "Any metal from the precursor by itself grows at this compound face's rates, though it would soon cover the face, so such growth may be false. The precursor's carbon has no sink in the model's main runs, so any that stays shuts the face, and limits the growth by assumption. A lack of deposition by the precursor alone, or a window's upper end, is therefore no sign that it's stable. In the other limit, if its carbon can also become graphite with no barrier, which may be too easy, the precursor alone first goes on depositing at 200 °C in rev-vdW-DF2. Only bare C atoms and chains become graphite, so any other fragments can jam the face, and delay that by over 100 K. ", "rev-vdW-DF2": {"°C": [100, 150, 200, 250, 300, 350, 400], "Ti in a cycle": [0, 0, 0, 0, 0, 0, 0], "Si in a cycle": [0, 0, 0, -0.0055, 0, 0, 0], "Ti from the precursor alone, with no sink for its carbon": [0, 0, 0.028, 0, 0, 0, 0], "the same if its residues can form solids": [0, 0, 0.0082, 0.029, 0.053, 0.22, 0.29], "Ti from the precursor alone, if its residues can form solids, and its carbon graphite, with no barrier": [0, 0, 0.17, 2.4, 12, 48, 100], "still_changing_in_the_last_cycle": "525 to 575 °C", "C left in broken ligands by its first dose": [0.44, 4.1, 3.8, 3.5, 3.4, 3.4, 3.4], "at_400_°C_where_the_cycles_give_no_growth": {"left_on_each_nm2": {"Si*": 13, "C*": 3.5, "O*": 1.1}, "most_limiting_step": "Ti(CH3CH(CH3)O)4* → Ti(CH3CH(CH3)O)3* + CH3CH(CH3)O*, in the dose and purge of Ti(CH3CH(CH3)O)4. Its barrier on the bare face is 0.31 eV. Made ten times faster both ways, it raises the growth a few cycles later from 0.0017 to 0.0054, the most of 22 tried that pile up no residue. Over the last 20 of 200 more cycles the mean growth is 0.0035 with that haste, and 0.0018 without."}}, "r²SCAN+rVV10": {"°C": [100, 150, 200, 250, 300, 350, 400], "Ti in a cycle": [0, 0, 0, 0, 0, 0, 0], "Si in a cycle": [0, 0, 0, 0, 0, 0, 0], "Ti from the precursor alone, with no sink for its carbon": [0, 0, 0.008, 0, 0, 0, 0], "the same if its residues can form solids": [0, 0, 0.0086, 0.033, 0.13, 0.071, 0.74], "Ti from the precursor alone, if its residues can form solids, and its carbon graphite, with no barrier": [0, 0, 0.023, 0.39, 3.7, 11, 40], "still_changing_in_the_last_cycle": "625 to 650 °C", "C left in broken ligands by its first dose": [0.2, 0.68, 3.5, 3.5, 3.4, 3.4, 3.4], "at_400_°C_where_the_cycles_give_no_growth": {"left_on_each_nm2": {"Si*": 14, "C*": 3.5, "O*": 1.1, "SiI*": 0.26}, "most_limiting_step": "Ti(CH3CH(CH3)O)4* → Ti(CH3CH(CH3)O)3* + CH3CH(CH3)O*, in the dose and purge of Ti(CH3CH(CH3)O)4. Its barrier on the bare face is 0.37 eV. Made ten times faster both ways, it raises the growth a few cycles later from 0.0002 to 0.0024, the most of 22 tried that pile up no residue. Over the last 20 of 200 more cycles the mean growth is 0.00057 with that haste, and 0.00018 without."}}, "optB88-vdW": {"°C": [100, 150, 200, 250, 300, 350, 400], "Ti in a cycle": [0, 0, 0, 0, 0, 0, 0], "Si in a cycle": [0, 0, 0, 0, 0, 0, 0], "Ti from the precursor alone, with no sink for its carbon": [0, 0, 0.0078, 0, 0, 0, 0], "the same if its residues can form solids": [0, 0, 0.026, 0.0088, 0.012, 0.045, 0.1], "Ti from the precursor alone, if its residues can form solids, and its carbon graphite, with no barrier": [0, 0, 0.071, 0.28, 4.6, 18, 42], "still_changing_in_the_last_cycle": "550 to 575 °C", "C left in broken ligands by its first dose": [0.047, 0.87, 3.8, 3.5, 3.4, 3.5, 3.5], "at_400_°C_where_the_cycles_give_no_growth": {"left_on_each_nm2": {"Si*": 13, "C*": 3.5, "O*": 1.1}, "most_limiting_step": "C* + O* → CO*, in the dose and purge of SiH2I2. Its barrier on the bare face is 2.58 eV. Made ten times faster both ways, it raises the growth a few cycles later from 0.00068 to 0.0025, the most of 21 tried that pile up no residue. Over the last 20 of 200 more cycles the mean growth is 0.0019 with that haste, and 0.00068 without."}}, "RPBE": {"°C": [100, 150, 200, 250, 300, 350, 400], "Ti in a cycle": [0, 0, 0, 0, 0, 0, 0], "Si in a cycle": [0, 0, 0, 0, 0, 0, 0], "Ti from the precursor alone, with no sink for its carbon": [0, 0, 0, 0, 0, 0, 0], "Ti from the precursor alone, if its residues can form solids, and its carbon graphite, with no barrier": [0, 0, 0, 0, 0, 0, 0], "C left in broken ligands by its first dose": [0, 0, 0, 0, 0, 0, 0], "at_400_°C_where_the_cycles_give_no_growth": {"left_on_each_nm2": {"Si*": 3.8}}}, "rev-vdW-DF2, if every adsorbate crowds every other": {"50 °C": "no growth of TiSi2, with solid SiC favoured", "75 °C": "no growth of TiSi2", "100 °C": "no growth of TiSi2, with solid SiC favoured", "125 to 225 °C": "no growth of TiSi2, with solid C favoured", "250 to 350 °C": "no growth of TiSi2", "375 to 475 °C": "no growth of TiSi2; the precursor by itself deposits more if its residues can form TiC", "500 to 650 °C": "no growth of TiSi2"}, "rev-vdW-DF2, if a metal atom can join or leave the film with one halogen, as at a kink": {"50 to 75 °C": "no growth of TiSi2, with solid SiC favoured", "100 to 225 °C": "no growth of TiSi2, with solid C favoured", "250 to 300 °C": "no growth of TiSi2, with solid SiC favoured", "325 to 450 °C": "no growth of TiSi2, with solid SiC favoured; the precursor by itself deposits more if its residues can form TiC", "475 to 525 °C": "no growth of TiSi2, with solid SiC favoured", "550 to 650 °C": "no growth of TiSi2, with solid SiC favoured; the precursor by itself deposits more if its residues can form TiC"}}, "one_simulated_cycle": {"about": "Cycle 100 of rev-vdW-DF2's simulation at 400 °C, on each nm². Only the largest amounts are given.", "doses": [{"dose": "Ti(CH3CH(CH3)O)4", "gases_given_off_less_taken_up": {"SiI2(g)": 0.0093, "CH3C(CH3)O(g)": 0.0085}, "left_after_its_purge": {"Si*": 13, "C*": 3.5, "O*": 1.1}, "change_in_solids": {}}, {"dose": "SiH2I2", "gases_given_off_less_taken_up": {"SiH2I2(g)": -0.16, "H2(g)": 0.16, "SiI2(g)": 0.14}, "left_after_its_purge": {"Si*": 13, "C*": 3.5, "O*": 1.1}, "change_in_solids": {}}]}, "simulated_window_up_to_400_°C": {"rev-vdW-DF2": "none", "r²SCAN+rVV10": "none", "optB88-vdW": "none", "RPBE": "none", "agreement": "No functional has one.", "rev-vdW-DF2, if every adsorbate crowds every other": "none", "rev-vdW-DF2, if a metal atom can join or leave the film with one halogen, as at a kink": "none"}}